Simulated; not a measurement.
{"formula": "AsSe2", "space_group": "C2/m", "property": "Seebeck coefficient against doping and temperature", "of": {"carriers": "holes"}, "method": {"name": "Boltzmann equation at a constant relaxation time, on HSE06's bands with spin–orbit coupling, as our own script fitted them to its levels and r²SCAN's", "program": "The DFT code and BoltzTraP2 26.3.1", "known_error": "In our tests on 16 doped crystals with gaps under 1 eV in r²SCAN, it missed 66 measured coefficients by 20 μV/K in the median, and nine in ten by under 70."}, "notes": ["BoltzTraP2 interpolated the bands from 642 k-points that symmetry leaves distinct, and misses further points near the edges by about 2 meV.", "Each mass is that of one parabolic band with as many holes and the same conductivity or Seebeck coefficient. Those are of the holes alone, and count the undoped crystal's own among them.", "The values without an axis are for grains of all orientations side by side. In so low a symmetry the axes are the conductivity's principal ones, which are found anew at each doping and temperature.", "While one sign of carrier conducts, the coefficient depends on how the relaxation time changes with energy, and not on its length. The second set of values has scattering in proportion to the density of states, which in doped crystals missed measurements by more, nearly always falling short, and sometimes had the wrong sign.", "The highest power factor is sought among the dopings of 10¹⁷ to 10²¹ per cm³ that give the coefficient the carriers' own sign, and leave the Fermi level within 0.5 eV of the gap.", "Doping only moves the Fermi level in the static crystal's bands, which is crude at 10²¹ per cm³. Phonon drag and polarons are left out, and whether the crystal can be so doped or so heated isn't calculated."], "caution": "Some of these results are doubtful; see the notes after them.", "structure": {"cell": {"a": 14.973, "b": 3.851, "c": 5.711, "beta": 111.29}, "sites": [["As", "4i", 0.1567, 0, 0.0564], ["Se", "4i", 0.2096, 0, 0.7109], ["Se", "4i", 0.4726, 0, 0.1706]], "relaxed_in": "r²SCAN+rVV10", "starting_structure": "a calculated one from the Alexandria database"}, "values": {"net_doping_per_cm3": [1e+18, 1e+19, 1e+20, 1e+21], "seebeck_coefficient_microvolt_per_K": {"300 K": [576, 379, 190, 55], "600 K": [663, 465, 270, 100], "900 K": [667, 514, 317, 135]}, "seebeck_coefficient_with_scattering_by_density_of_states_microvolt_per_K": {"300 K": [528, 332, 151, 24], "600 K": [614, 416, 223, 63], "900 K": [438, 462, 269, 94]}, "seebeck_coefficient_by_axis_microvolt_per_K": {"best conducting": {"300 K": [577, 379, 189, 51], "600 K": [659, 461, 265, 94], "900 K": [668, 508, 311, 129]}, "second": {"300 K": [576, 379, 192, 64], "600 K": [672, 474, 279, 109], "900 K": [671, 524, 328, 143]}, "third": {"300 K": [572, 375, 188, 68], "600 K": [673, 475, 282, 119], "900 K": [629, 532, 337, 156]}}, "conductivity_over_relaxation_time_1e18_per_ohm_m_s": {"300 K": [0.064, 0.64, 6.3, 55], "600 K": [0.059, 0.59, 5.8, 52], "900 K": [0.057, 0.54, 5.4, 48]}, "conductivity_over_relaxation_time_by_axis_1e18_per_ohm_m_s": {"best conducting": {"300 K": [0.13, 1.3, 13, 110], "600 K": [0.12, 1.2, 12, 100], "900 K": [0.11, 1.1, 11, 93]}, "second": {"300 K": [0.05, 0.49, 4.8, 48], "600 K": [0.048, 0.48, 4.7, 46], "900 K": [0.048, 0.46, 4.6, 43]}, "third": {"300 K": [0.0096, 0.095, 0.92, 8.9], "600 K": [0.009, 0.09, 0.9, 8.9], "900 K": [0.0096, 0.089, 0.88, 8.7]}}, "undoped_seebeck_coefficient_microvolt_per_K": {"600 K": -183, "900 K": -82}, "undoped_seebeck_coefficient_with_scattering_by_density_of_states_microvolt_per_K": {"600 K": -797, "900 K": -511}, "undoped_seebeck_coefficient_by_axis_microvolt_per_K": {"best conducting": {"600 K": -71, "900 K": -11}, "second": {"600 K": -295, "900 K": -123}, "third": {"600 K": -548, "900 K": -393}}, "undoped_conductivity_over_relaxation_time_1e18_per_ohm_m_s": {"600 K": 0.00032, "900 K": 0.019}, "undoped_conductivity_over_relaxation_time_by_axis_1e18_per_ohm_m_s": {"best conducting": {"600 K": 0.00058, "900 K": 0.034}, "second": {"600 K": 0.0003, "900 K": 0.017}, "third": {"600 K": 8.5e-05, "900 K": 0.0054}}, "undoped_carriers_of_each_sign_per_cm3": {"600 K": 2100000000000000.0, "900 K": 1.4e+17}, "fermi_level_below_the_valence_band_top_eV": {"300 K": [-0.11, -0.05, 0.02, 0.18], "600 K": [-0.27, -0.15, -0.03, 0.16], "900 K": [-0.46, -0.28, -0.1, 0.14]}, "conductivity_mass_in_electron_masses": {"300 K": [0.44, 0.44, 0.45, 0.51], "600 K": [0.48, 0.48, 0.48, 0.54], "900 K": [0.52, 0.52, 0.53, 0.58]}, "seebeck_mass_in_electron_masses": {"300 K": [1.9, 1.9, 1.9, 1.9], "600 K": [1.9, 1.9, 1.9, 1.8], "900 K": [1.8, 1.8, 1.8, 1.8]}, "highest_power_factor_over_relaxation_time_1e10_W_per_m_K2_s": {"300 K": 24, "600 K": 59, "900 K": 90}, "doping_at_that_power_factor_per_cm3": {"300 K": 2e+20, "600 K": 5e+20, "900 K": 7e+20}, "seebeck_coefficient_at_that_power_factor_microvolt_per_K": {"300 K": 145, "600 K": 150, "900 K": 163}, "gap_of_these_bands_eV": 1.08}, "ground_state": {"method": "r²SCAN+rVV10", "program": "dft", "energy_above_hull_meV_per_atom": 41, "magnetic_order": "none"}, "notes_on_the_results": {"notes": ["The bands are r²SCAN's, corrected by a fit to HSE06's own levels at 44 k-points. Near the edges the fit misses a point that is left out of it by about 5 meV, on average.", "The bands have a gap of 1.08 eV, against a gap of 0.75 eV in r²SCAN with spin–orbit coupling.", "Within 0.3 eV of their top, the valence bands have maxima at a point near k = (1.14, 0.18, −0.36) (4 valleys) and at the zone-boundary point k = (0, 0, 0.5) (one valley, 0.19 eV lower). Here k is in the reciprocal axes of the conventional cell. Valleys with a barrier of under 15 meV between them count as one.", "The undoped crystal's own electrons and holes change the coefficient by 10 μV/K or more up to 10¹⁸ per cm³ at 900 K, and the second set's often at heavier doping and lower temperature too. Those values hang on the gap, and on giving electrons and holes the same relaxation time.", "The undoped values hang on the gap, and the coefficient above all on the assumption that electrons and holes have the same relaxation time. At 600 K they hold only for a perfect crystal, since a real one's defects can outnumber so few carriers. At 600 K the coefficient can be tens of μV/K off, since the sums count no state over 18 kT from the Fermi level. At 300 K the gap is too wide for the sums to give them.", "The remaining notes are on the crystal's structure and ground state.", "Another structure of this formula, one from Alexandria in space group C2, lies 26 meV per atom below the crystal.", "At its size, the gap in r²SCAN+rVV10 is typically 20 to 40% too narrow, by our tests, and can be under half the real one."]}, "run_times": {"this_property": ["r²SCAN single point, 2 runs (6 atoms): 6 s (64 k-points) and 12 s (240 k-points) on 4 vCPUs (AMD EPYC).", "r²SCAN single point with band energies (6 atoms, 196 k-points, bands at 216 k-points): 9 s on 16 vCPUs (AMD EPYC).", "r²SCAN single point with band energies, 2 runs (6 atoms, 196 k-points): 9 s (bands at 17 k-points) and 11 s (bands at 65 k-points) on 4 vCPUs (AMD EPYC).", "r²SCAN+SOC single point with band energies, 11 runs (6 atoms, 135 k-points): from 10 s (bands at 36 k-points) to 23 s (bands at 134 k-points) on 16 vCPUs (AMD EPYC), summing to 2.9 min.", "Gaussian-process model of a hybrid's correction to the bands, 3 runs: 2 s each on 4 vCPUs (AMD EPYC), summing to 6 s.", "HSE06+SOC single point with band energies, 2 runs (6 atoms, 36 k-points, light settings): 53 s (bands at 13 k-points) and 62 s (bands at 18 k-points) on 16 vCPUs (AMD EPYC).", "BoltzTraP2, band interpolation and Boltzmann transport (6 atoms, 6 bands, 642 irreducible k-points): 30 s on 4 vCPUs (AMD EPYC).", "BoltzTraP2, band interpolation and search for valleys (6 atoms, 6 bands, 642 irreducible k-points): 24 s on 4 vCPUs (AMD EPYC).", "Together these used 85 vCPU-minutes."]}}